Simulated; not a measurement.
{"formula": "Ba3AgPuS6", "space_group": "R-3c", "property": "magnetic ground state among collinear orders", "method": {"name": "r²SCAN+rVV10", "program": "dft", "known_error": "On compounds of Ce, Yb and the actinides in our tests, it told rightly whether a magnet has a net moment or is an antiferromagnet in 29 of 41, and gave moments to 30 of 43 that have no magnetic order."}, "notes": ["The moments are spins alone, and a site's is that within a sphere whose radius is about 0.4 of its atom's shortest bond.", "The values with spin–orbit coupling rest on a further run, with no atom moved and the spins started along c. All the others leave it out. A small change in an actinide's spin doesn't show that the coupling matters little.", "A partly filled 5f shell has several states in r²SCAN, and a calculation can end in one that is up to 0.1 eV per atom above the lowest, with another gap and another ranking of the magnetic orders.", "The moments on plutonium are the spins alone, without the orbital moment, which opposes the spin and is usually as large or larger. The real moments on plutonium, and their order, may be quite different, or they may vanish.", "r²SCAN puts the filled 5f levels of plutonium too high and the empty ones too low, so the real gap may be much wider than r²SCAN's."], "caution": "Some of these results are doubtful; see the notes after them.", "structure": {"cell": {"a": 12.175, "c": 13.848}, "sites": [["Ag", "6a", 0, 0, 0.25], ["Ba", "18e", 0.3744, 0, 0.25], ["Pu", "6b", 0, 0, 0], ["S", "36f", 0.0262, 0.1844, 0.3895]], "relaxed_in": "r²SCAN+rVV10", "starting_structure": "a guess, made by putting other elements into another crystal's structure, and relaxing or resizing it with learned potentials"}, "values": {"magnetic_order": "antiferromagnetic", "kind_of_order_is_decided_in_this_method": true, "net_moment_μB_per_formula_unit": 0.0, "site_moments_μB": {"Pu": [3.42, -3.42], "S": [0.08, -0.08]}, "with_spin_orbit": {"sizes_of_spin_moments_μB": {"Pu": 3.17}}, "without_it_on_the_same_k_points": {"sizes_of_spin_moments_μB": {"Pu": 3.42}}, "list_of_orders": [{"order": "spins opposed in none of the Pu–Pu pairs at 6.92 Å and 2/3 at 7.40 Å", "energy_meV_per_magnetic_atom": -4.8}, {"order": "the ground state's order (spins opposed in all of the Pu–Pu pairs at 6.92 Å and all at 7.40 Å)", "energy_meV_per_magnetic_atom": -4.7}, {"order": "spins opposed in half of the Pu–Pu pairs at 6.92 Å and half at 7.40 Å", "energy_meV_per_magnetic_atom": -3.6}, {"order": "parallel spins", "energy_meV_per_magnetic_atom": 0}]}, "ground_state": {"method": "r²SCAN+rVV10", "program": "dft", "energy_above_hull_meV_per_atom": 41}, "notes_on_the_results": {"notes": ["By their coarse meshes of k-points, the list's energies can be several meV off.", "Spins are opposed in all of the Pu–Pu pairs at 6.92 Å and in all at 7.40 Å. The spins form alternating (101) layers, 4.2 Å apart. With its spins parallel, the net moment is 3.00 μB per formula unit, which counts the spin outside the spheres too.", "This is the lowest state found from five collinear starts. The list's distances and energies, per Pu, are from rougher runs with fewer k-points, on the structure relaxed from parallel spins. With the full k-points, and relaxed only where that promised a gain, this state lies 4.6 meV per Pu below parallel spins. Relaxing this order promised next to no gain, so its structure is the one to which the parallel start relaxed. The order that is lowest in the list has no final run to set against this one, so the pattern of the opposed spins is in doubt. The list leaves out further states, from +602 up."]}}